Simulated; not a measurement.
{"formula": "SrScAu2", "space_group": "P4/mmm", "property": "optical response and colour of a metal", "method": {"name": "r²SCAN", "program": "dft", "known_error": "In our tests on 21 metals, its reflectance near 633 nm missed the measured one by 4 percentage points in the median, but by 19 to 28 in copper, TiN and AuAl₂, and in an earlier test by 38 in VN."}, "notes": ["The spectrum is that of independent particles, without local fields or spin–orbit coupling. The free electrons' damping isn't calculated, but taken as 0.1 eV. The transitions between bands are smeared by 0.1 eV, and their lifetimes, which would smooth peaks and dips, are left out.", "A reflectance is a flat surface's at normal incidence, and the colour is that of its mirror reflection in daylight. They and ε are means over polarisations. The film is free-standing and has that mean ε, and the sunlight is AM1.5G. The sphere is far smaller than the wavelength, and a value for a range is a mean over photon energy. The dip is the lowest clear local minimum from 390 to 750 nm, and its place is only rough.", "r²SCAN puts the filled d bands of Au too high, so any transitions from them begin too low, in a true metal by some tenths of an eV.", "The lowest plasmon is taken as the first energy at which ε₁ rises through zero with an ε₂ under 2, or under 5 if that zero is sharp. The strongest peak of energy loss can lie far higher. Over 8 eV ε₁ often grazes zero, so the plasmon can be many eV wide, and another zero could have counted. Its energy hasn't been tested against measurement."], "values": {"unscreened_plasma_energy_of_free_electrons_eV": 4.78, "least_unscreened_plasma_energy_over_polarisations_eV": 3.93, "polarisation_of_plasmon_and_onset": "across c", "lowest_plasmon_eV": 11.44, "interband_onset_eV": null, "reflectance_percent": {"450 nm": 43, "550 nm": 38, "633 nm": 46, "650 nm": 49}, "permittivity_at_633_nm": {"ε1": -2.3, "ε2": 8.4}, "dip_in_reflectance": {"wavelength_nm": 520, "reflectance_percent": 35}, "interband_ε2": {"0.5 eV": 59, "0.75 eV": 46, "1 eV": 14, "1.25 eV": 8.4, "1.5 eV": 9.1, "2 eV": 8.0, "3 eV": 10, "5 eV": 4.7}, "plasmonic_quality_−ε1/ε2_at_633_nm": 0.27, "colour_CIELAB": {"L*": 69, "a*": 9, "b*": -3, "C*": 10}, "sunlight_absorbed_by_an_opaque_piece_percent": 42, "daylight_through_a_10_nm_film_percent": 47, "width_of_hyperbolic_range_eV": 0.0, "absorption_of_a_small_sphere_in_water_um2_per_um3": {"400 to 700 nm": 24, "700 to 1350 nm": 8.6}, "mean_interband_ε2_from_800_to_2500_nm": 25}, "structure": {"cell": {"a": 3.529, "c": 7.412}, "sites": [["Sr", "1a", 0, 0, 0], ["Sc", "1b", 0, 0, 0.5], ["Au", "2h", 0.5, 0.5, 0.301]], "relaxed_in": "r²SCAN", "starting_structure": "a calculated one from the Alexandria database"}, "ground_state": {"method": "r²SCAN", "program": "dft", "energy_above_hull_meV_per_atom": 63, "magnetic_order": "none"}, "notes_on_the_results": {"notes": ["The free electrons' plasma energy is 4.78 eV (5.2 across c and 3.9 along c). The plasmon is given for light polarised across c, where the crystal conducts best. That polarisation's ε₁ first rises through zero at 2.35 eV, but with an ε₂ of 7.9 that is too damped to count as a plasmon. The lowest zero that is sharp, or has little loss, is the plasmon at 11.44 eV.", "Up to 8 eV, the mean ε₂ of the transitions between bands has local peaks of 11 at 2.8 eV and 7.9 at 6.2 eV. For light polarised across c, the ε₂ of the transitions between bands is already over 1 at 0.3 eV, the lowest energy that is looked at, so no onset is given. A clear window, in which it stays under 1 just above the plasmon, is looked for only where the plasmon lies under 5 eV.", "At 633 nm, depending on the polarisation, it reflects 48% across c and 44% along c, a contrast of 4 points.", "Between 0.5 and 5 eV, a small sphere of it in water absorbs with its most prominent peak at 3.65 eV, where its cross-section for each volume is 63 μm² per μm³ and ε is −1.8 + 4.9i for the polarisation that absorbs most. The sphere's plasmon needs ε₁ near −3.5 and a small ε₂.", "From 3.60 eV to 4.22 eV, ε₁ is negative for one polarisation and positive for another, and that is the widest of several such stretches. But to count as hyperbolic it has to be larger in size than ε₂ in both, and no such range is 0.05 eV wide. Within that stretch it comes nearest at 3.76 eV, where ε is −1.0 + 4.5i across c and 1.2 + 5.5i along c."]}, "run_times": {"this_property": ["r²SCAN single point with independent-particle optics (4 atoms, 576 k-points, 69 bands, k·p interpolation between the k-points): 76 s on 4 vCPUs (Intel Xeon)."]}}